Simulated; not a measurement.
{"material": "GaN with In on 33.3% of the cation sites, as a (0001) film at +3% biaxial strain", "series": ["GaN with 16 X on cation sites, in a cell of 48 formula units, as a film at +3% strain: the element X changes", "GaN with n In on cation sites, in a cell of 48 formula units, as a film at +3% strain: the number n changes", "GaN with 16 In on cation sites, in a cell of 48 formula units, as a film: the strain changes"], "method": "Plane-wave PAW DFT in our DFT code, with static nuclei, in a neutral periodic cell of 48 formula units, Ga32In16N48. Structures were searched with the learned potential PET-MAD, which also proposed the steps, and relaxed on r²SCAN+rVV10's forces at the k-point (¼, ¼, ¼). Values in r²SCAN, PBEsol and LDA are each relaxed again in that functional, on its own lattice, and HSE06's are single points on the r²SCAN+rVV10 structures. Energies, gaps and charges are taken on four k-points that include Γ, after a search for lower electronic states, which also tries spin in the main method, and in the others if the gap is narrow. A gap is between the last filled and the first empty level there, a defect's included. The smooth cutoff is centred at 570 eV, or 510 eV in HSE06. The film is a bulk cell with no surfaces, whose plane is held at this strain from the same composition's stress-free wurtzite phase (positive is tensile). Its height is free. The cations are in one fixed quasi-random arrangement. Coordinations are Hoppe's effective ones, with their weighted bond lengths. The dopants' and vacancies' sites aren't searched again in the reversed state, so it can differ in energy. Uniform reversal is a climbing elastic band on which the columns of atoms along c are held in step. The atoms are otherwise free. A barrier is its top over the starting state. That top wasn't tested for a second unstable direction, so a lower way may lie beside it. The polarisation is half the charge that a reversal moves along c, by Berry phases. Those phases, and the images' and the reversed state's energies, are at (¼, ¼, ¼). The steepest slope is the field along c at which the band's own path would run downhill throughout. Nothing is relaxed in a field, so it only estimates the intrinsic coercive field. Real films switch by nuclei and moving walls, at lower fields. The free path holds no atoms, and its barrier depends on the cell's size. It was searched with PET-MAD, on which its way between the saddles rests. The other methods have only the saddle that is highest in the main one.", "known_errors": ["The checks against measurements give mean differences, for r²SCAN+rVV10 unless another method is named. Our marks were set beforehand. A value's is in brackets, and changes between compositions or stresses have to be within 50% of their size, with 80% going the right way.", "The polarisation, against the remanent one of AlScN, AlBN, AlYN, AlGdN, GaScN and ZnMgO films: 7% off on 15 values (mark 10%); the changes are 37% off; 6 of 6 go the right way. This met our marks.", "The steepest slope of a uniform reversal's energy against its polarisation, in stress-free cells, against alloy films' coercive fields: 4.0 times as large on 9 values (mark 50%). This missed our marks. In clamped AlScN it's 6 times. Films switch by nuclei and moving walls.", "That slope's relative changes, against those of coercive fields: the changes are 39% off; 12 of 14 go the right way. This met our marks.", "Barriers have no measured values. Other dopants weren't checked, nor the effects of vacancies.", "VASP's r²SCAN+rVV10 differs by 1% on 6 barriers (of 228 meV per formula unit on average).", "In undoped crystals, on 24 barriers (of 409 meV per formula unit on average), the differences from the RPA are 3% for r²SCAN+rVV10, 4% for r²SCAN, 8% for PBEsol, 4% for LDA and 2% for HSE06.", "The free path is searched twice, the second time harder, and the lower sound one is kept. ", "Our DFT code warns that the Berry phases' mesh is coarse, but 2×2×4 k-points changed 7 polarisations by 0.2% at most.", "Another quasi-random arrangement of the dopants changed 12 uniform barriers by 4% on average, and 19 meV per formula unit at most."], "starting_state": {"r²SCAN+rVV10": {"a_A": 3.394, "c_A": 5.25, "c_over_a": 1.547, "mean_u": 0.3863, "least_and_most_buckling_of_a_column_A": [0.45, 0.69], "volume_per_cation_site_A3": 26.19, "by_element": {"Ga": {"coordination": 4.0, "bond_A": 1.989, "bader_charge_e": 1.64}, "In": {"coordination": 4.0, "bond_A": 2.16, "bader_charge_e": 1.56}, "N": {"coordination": 3.8, "bond_A": 2.028, "bader_charge_e": -1.61}}, "mean_stress_in_the_plane_GPa": 9.9}, "gap_eV": {"r²SCAN+rVV10": 1.07, "HSE06": 1.86}}, "uniform_reversal": {"by the layered hexagonal structure": {"motion": "Each buckled layer flattens, and buckles the other way.", "barrier_meV_per_formula_unit": {"r²SCAN+rVV10": 379.2, "r²SCAN": 381.4, "PBEsol": 366.5, "LDA": 382.9, "HSE06": 391.0}, "polarisation_uC_per_cm2": {"r²SCAN+rVV10": 112.5, "r²SCAN": 112.3, "PBEsol": 112.8, "LDA": 114.9}, "steepest_slope_as_a_field_there_and_back_MV_per_cm": {"r²SCAN+rVV10": [29.9, 30.1], "r²SCAN": [30.5, 30.8], "PBEsol": [29.0, 29.2], "LDA": [30.6, 30.8]}, "reversed_state's_energy_meV_per_formula_unit": {"r²SCAN+rVV10": 0.2, "r²SCAN": 0.2, "PBEsol": 0.2, "LDA": 0.2}, "r²SCAN+rVV10": {"anions'_mean_travel_against_the_cations_A": 1.193, "effective_charge_of_an_anion_over_that_travel_e": -3.08, "images": {"charge_switched_uC_per_cm2": [0.0, 4.0, 11.3, 25.7, 48.6, 78.6, 113.0, 147.7, 177.4, 200.2, 214.1, 221.1, 225.1], "energy_meV_per_formula_unit": [0.0, 7.8, 34.4, 95.7, 207.4, 328.4, 380.5, 327.1, 206.1, 93.9, 34.0, 8.1, 0.2], "largest_force_left_eV_per_A": 0.03}}, "top": {"r²SCAN+rVV10": {"a_A": 3.394, "c_A": 4.935, "c_over_a": 1.454, "mean_u": 0.5004, "least_and_most_buckling_of_a_column_A": [-0.01, 0.0], "volume_per_cation_site_A3": 24.62, "by_element": {"Ga": {"coordination": 3.3, "bond_A": 1.921, "bader_charge_e": 1.68}, "In": {"coordination": 4.0, "bond_A": 2.133, "bader_charge_e": 1.63}, "N": {"coordination": 3.2, "bond_A": 1.966, "bader_charge_e": -1.66}}, "mean_stress_in_the_plane_GPa": -4.4}, "gap_eV": {"r²SCAN+rVV10": 1.27, "HSE06": 2.05}}}}, "lowest_free_path_found": {"search": "PET-MAD relaxed 10 paths, towards 1 reversed state. The one that was kept, by its r²SCAN+rVV10 top, began as the route by the layered hexagonal structure, taken by single columns. It has 20 high summits in PET-MAD, of which r²SCAN+rVV10 refined 1.", "barrier_meV_per_formula_unit": {"r²SCAN+rVV10": 96.3, "r²SCAN": 91.0, "PBEsol": 89.8, "LDA": 96.0, "HSE06": 89.2}, "r²SCAN+rVV10": {"barrier_eV_per_cell": 4.62, "barrier_over_the_lowest_uniform_one": 0.25, "columns_at_the_top": {"under a fifth of the way": 9, "on their way": 1, "over four fifths of the way": 14}}, "top": {"r²SCAN+rVV10": {"a_A": 3.394, "c_A": 5.325, "c_over_a": 1.569, "mean_u": 0.5195, "least_and_most_buckling_of_a_column_A": [-0.73, 0.7], "volume_per_cation_site_A3": 26.56, "by_element": {"Ga": {"coordination": 3.9, "bond_A": 1.981, "bader_charge_e": 1.65}, "In": {"coordination": 4.0, "bond_A": 2.155, "bader_charge_e": 1.57}, "N": {"coordination": 3.8, "bond_A": 2.021, "bader_charge_e": -1.62}}, "mean_stress_in_the_plane_GPa": 8.4}, "gap_eV": {"r²SCAN+rVV10": 0.97, "HSE06": 1.76}}}, "changes": {"from": "GaN with In on 33.3% of the cation sites, as a (0001) film at 0% biaxial strain", "the barrier to uniform reversal by the layered hexagonal structure, in meV per formula unit": {"r²SCAN+rVV10": -140.7, "r²SCAN": -127.9, "PBEsol": -131.4, "LDA": -141.5, "HSE06": -129.0, "methods_agree_on_the_sign": "yes"}, "the barrier on the lowest free path found, in meV per formula unit": {"r²SCAN+rVV10": -13.3, "r²SCAN": -11.9, "PBEsol": -12.7, "LDA": -14.1, "HSE06": -12.0, "methods_agree_on_the_sign": "yes"}, "the polarisation that reverses by the layered hexagonal structure, in μC/cm²": {"r²SCAN+rVV10": -11.5, "r²SCAN": -11.0, "PBEsol": -11.1, "LDA": -11.6, "methods_agree_on_the_sign": "yes"}}, "r²SCAN+rVV10_structure_at_the_top_by_the_layered_hexagonal_structure": {"cell_A": [[10.183, 0.0, 0.0], [0.0, 11.758, 0.0], [0.0, 0.0, 9.87]], "fractional_positions": {"Ga": "0.9999 0.0141 0.9775; 0.1619 0.2485 0.9685; 0.9992 0.1618 0.2381; 0.9930 0.0030 0.4654; 0.1605 0.2493 0.4745; 0.9938 0.1678 0.7050; 0.1559 0.4135 0.7151; 0.9976 0.6748 0.2167; 0.1596 0.9239 0.2255; 0.9908 0.4986 0.4746; 0.9929 0.6657 0.7202; 0.1584 0.9213 0.7185; 0.3336 0.1663 0.2250; 0.5008 0.4084 0.2264; 0.5080 0.2473 0.4756; 0.3340 0.4977 0.9700; 0.5028 0.7412 0.9612; 0.5034 0.9235 0.2250; 0.5107 0.7517 0.4802; 0.5078 0.9124 0.7163; 0.8361 0.2481 0.9774; 0.6683 0.1625 0.2292; 0.6729 0.9992 0.4775; 0.8304 0.2477 0.4676; 0.6764 0.1633 0.7213; 0.8342 0.4131 0.7151; 0.6649 0.4995 0.9731; 0.8340 0.9215 0.2239; 0.6717 0.4998 0.4712; 0.8315 0.7517 0.4792; 0.6762 0.6677 0.7171; 0.8392 0.9208 0.7178", "In": "0.1635 0.4110 0.2241; 0.9982 0.4921 0.9645; 0.1654 0.7563 0.9702; 0.1575 0.7525 0.4698; 0.3348 0.9967 0.9716; 0.5029 0.2543 0.9736; 0.3379 0.0014 0.4712; 0.3299 0.1660 0.7201; 0.5074 0.4178 0.7194; 0.3361 0.6692 0.2240; 0.3341 0.4935 0.4720; 0.3311 0.6694 0.7174; 0.6680 0.9993 0.9683; 0.8313 0.4129 0.2255; 0.8311 0.7548 0.9646; 0.6679 0.6698 0.2258", "N": "0.9920 0.0034 0.2285; 0.1649 0.2322 0.2338; 0.9957 0.1659 0.4777; 0.1477 0.4120 0.4615; 0.0019 0.0050 0.7148; 0.1506 0.2542 0.7100; 0.9987 0.1744 0.9658; 0.1793 0.4081 0.9788; 0.9970 0.5173 0.2185; 0.1554 0.7565 0.2225; 0.9841 0.6584 0.4973; 0.1541 0.9280 0.4422; 0.9964 0.4957 0.7219; 0.1519 0.7612 0.7177; 0.9993 0.6633 0.9405; 0.1521 0.9292 0.0022; 0.3399 0.0026 0.2249; 0.4990 0.2460 0.2225; 0.3353 0.1825 0.4789; 0.5171 0.4084 0.4835; 0.3301 0.9838 0.7183; 0.5173 0.2392 0.7261; 0.3221 0.1724 0.9665; 0.4998 0.4304 0.9616; 0.3456 0.4919 0.2290; 0.5009 0.7687 0.2258; 0.3455 0.6746 0.4733; 0.5164 0.9134 0.4962; 0.3168 0.4908 0.7134; 0.5167 0.7478 0.7158; 0.3408 0.6600 0.9684; 0.5020 0.8999 0.9455; 0.6675 0.9975 0.2260; 0.8367 0.2368 0.2385; 0.6668 0.1617 0.4552; 0.8317 0.4133 0.4701; 0.6734 0.0025 0.7202; 0.8312 0.2498 0.7070; 0.6792 0.1716 0.9954; 0.8177 0.4072 0.9708; 0.6528 0.4936 0.2291; 0.8450 0.7615 0.2266; 0.6708 0.6653 0.4651; 0.8344 0.9163 0.4813; 0.6853 0.5086 0.7154; 0.8314 0.7564 0.7179; 0.6599 0.6592 0.9780; 0.8499 0.9275 0.9609"}}, "run_times": ["one route's r²SCAN+rVV10 relaxations and elastic bands in our DFT code, with starts and steps from PET-MAD (96 atoms): 542 s on 8 vCPUs (AMD EPYC).", "a search for paths with PET-MAD, and its r²SCAN+rVV10 saddles in our DFT code, 2 runs (96 atoms): 1,970 to 7,904 s each on 16 vCPUs (Intel Xeon).", "r²SCAN+rVV10 single points in our DFT code, with a search for lower electronic states and Bader charges (96 atoms): 826 s on 8 vCPUs (Intel Xeon).", "the phases, bands and saddle relaxed again in r²SCAN, in our DFT code, with steps from PET-MAD (96 atoms): 812 s on 8 vCPUs (Intel Xeon).", "r²SCAN single points in our DFT code, with a search for lower electronic states (96 atoms): 181 s on 8 vCPUs (Intel Xeon).", "the phases, bands and saddle relaxed again in PBEsol, in our DFT code, with steps from PET-MAD (96 atoms): 387 s on 8 vCPUs (Intel Xeon).", "PBEsol single points in our DFT code, with a search for lower electronic states (96 atoms): 236 s on 8 vCPUs (AMD EPYC).", "the phases, bands and saddle relaxed again in LDA, in our DFT code, with steps from PET-MAD (96 atoms): 310 s on 8 vCPUs (AMD EPYC).", "LDA single points in our DFT code, with a search for lower electronic states (96 atoms): 73 s on 8 vCPUs (Intel Xeon).", "HSE06 single points in our DFT code, with a search for lower electronic states (96 atoms): 6,166 s on 16 vCPUs (AMD EPYC 9755).", "r²SCAN+rVV10 single points in our DFT code, with a search for lower electronic states and Berry phases (96 atoms): 338 s on 8 vCPUs (Intel Xeon).", "r²SCAN single points in our DFT code, with a search for lower electronic states and Berry phases (96 atoms): 160 s on 8 vCPUs (AMD EPYC).", "PBEsol single points in our DFT code, with a search for lower electronic states and Berry phases (96 atoms): 533 s on 8 vCPUs (Intel Xeon).", "LDA single points in our DFT code, with a search for lower electronic states and Berry phases (96 atoms): 398 s on 8 vCPUs (Intel Xeon)."]}